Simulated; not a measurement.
{"formula": "MgCd2NpO6", "space_group": "P2_1/c", "property": "effective masses", "method": {"name": "r²SCAN without spin–orbit coupling or phonons, as the bare bands' conductivity masses, averaged over each edge's carriers at 300 K", "program": "The DFT code and BoltzTraP2 26.3.1"}, "notes": ["A carrier's mass is the harmonic mean over directions.", "The distance to the next band is the least at one k-point, among the states within 0.1 eV of the edge.", "A density-of-states mass is that of one band with both spins which would hold as many carriers.", "The moments are held in their order, which a real crystal may have lost at 300 K. Another order, even of nearly the same energy, can halve or double a heavy mass.", "Values are capped at 50 mₑ. A heavier mass is only rough, and the interpolation's noise can make it far too light.", "In reality an actinide's 5f bands are much changed by spin–orbit coupling and by correlation, which are left out, so the figures for any edge that is made of them are only a rough guide.", "Coordinates of k are in the reciprocal axes of the conventional cell.", "The remaining notes are on the crystal's structure and ground state.", "A partly filled 5f shell has several states in r²SCAN, and a calculation can end in one that is up to 0.1 eV per atom above the lowest, with another gap and another ranking of the magnetic orders.", "The ground state's moments on neptunium are the spins alone, without the orbital moments that spin–orbit coupling brings. The real moments on neptunium, and their order, may be quite different, or they may vanish.", "r²SCAN puts the filled 5f levels of neptunium too high and the empty ones too low, so the real gap may be much wider than r²SCAN's, as it was by 1.5 to 2 eV in our tests of three dioxides.", "With spin–orbit coupling a gap in r²SCAN is usually too narrow, so it needn't be nearer the real one than the gap without.", "r²SCAN can choose the wrong magnetic order, or give one to a crystal that really has none."], "caution": "Some of these results are doubtful; see the notes after them.", "values": {"electron_mass_mₑ": 10, "electron_masses_by_direction_mₑ": {"at 4° from c": 7.4, "at 4° from the normal to the bc plane": 10, "along b": 18}, "electron_density_of_states_mass_mₑ": 6.3, "effective_density_of_conduction_states_at_300_K_per_cm3": 3.9e+20, "conduction_bottom_at": "Γ", "distance_to_the_next_conduction_band_of_its_spin_eV": 0.0, "distance_to_the_conduction_bottom_of_the_other_spin_eV": 0.05, "hole_mass_mₑ": "over 50", "hole_masses_by_direction_mₑ": {"along b": "over 50", "along [10−1]": "over 50", "at 21° from the normal to the bc plane": "over 50"}, "hole_density_of_states_mass_mₑ": 33, "effective_density_of_valence_states_at_300_K_per_cm3": 4.8e+21, "valence_top_at": "near k = (0, 0.3, 0)", "distance_to_the_next_valence_band_of_its_spin_eV": 0.0, "distance_to_the_valence_top_of_the_other_spin_eV": 0.3}, "structure": {"cell": {"a": 5.459, "b": 5.642, "c": 9.679, "beta": 124.32}, "sites": [["Mg", "2a", 0, 0, 0], ["Cd", "4e", 0.2603, 0.0497, 0.7498], ["Np", "2d", 0.5, 0, 0.5], ["O", "4e", 0.1386, 0.0532, 0.2503], ["O", "4e", 0.2501, 0.6923, 0.0579], ["O", "4e", 0.3758, 0.1961, 0.0619]], "relaxed_in": "r²SCAN", "starting_structure": "a calculated one from the Alexandria database"}, "ground_state": {"method": "r²SCAN", "program": "dft", "energy_above_hull_meV_per_atom": 0, "magnetic_order": "ferromagnetic", "kind_of_order_is_decided_in_this_method": false}, "notes_on_the_results": {"notes": ["The valence band comes within 0.02 eV of its top at Γ too.", "Holes, whose edge lies at a point near k = (0, 0.3, 0): 290 mₑ along b, 360 along [10−1] and 880 at 21° from the normal to the bc plane, with a harmonic mean of 410. Their band comes within 0.02 eV of that edge at Γ, where the gap counts as direct. Their density-of-states mass, that of one band with both spins which would hold as many carriers as all their valleys do, is 33.3 mₑ. At the edge's own wavevector, the next band of its spin lies 0.01 eV lower. Among the states within 0.1 eV of the edge, that vertical distance falls to zero. The other spin's edge lies about 0.30 eV lower.", "HSE06 puts the valence top at zone-boundary point k = (0.5, 0, 0), so the holes' masses may differ from these.", "The gap of these bands, 2.15 eV, is well under HSE06's, 3.62, so their edges may be other states than the real ones, or have other shapes.", "The remaining notes are on the crystal's structure and ground state.", "The magnetic order is undecided, since the lowest states are too close to rank with confidence."], "on_the_method": {"known_error": "We have no test on magnets or on bands as narrow as its electrons' and holes', whose masses depend strongly on the functional, and whose real carriers often hop as small polarons."}}, "run_times": {"this_property": ["r²SCAN single point with band energies, 6 runs (20 atoms, 200 k-points, spin-polarised): from 55 s (bands at 1 k-point) to 2.5 min (bands at 242 k-points) on 16 vCPUs (Intel Xeon), summing to 9.7 min.", "BoltzTraP2, band interpolation and Boltzmann transport (20 atoms, 21 bands, 291 irreducible k-points): 10 s on 4 vCPUs (Intel Xeon).", "Together these used 2.6 vCPU-hours."]}}